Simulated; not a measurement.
{"formula": "LaRhGa3", "space_group": "I4mm", "property": "relaxed structure and formation energy", "method": {"name": "r²SCAN", "program": "dft", "known_error": "On alloys and other crystals with few anions or none in our tests, it missed measured formation enthalpies by 0.05 eV per atom and volumes by 1.5% on average. Its competing phases and elements may have used any of our builds. Put on one zero, their energies agreed within 0.13 meV per atom in nine of ten, but about one magnetic run in fifty ended in another state."}, "notes": ["A learned potential took the relaxation's first steps, and DFT finished it. No distortion of lower symmetry was looked for, except any that an order of spins or orbitals brings, so the crystal may be unstable against one.", "The hull is built from a list of measured and predicted phases of these elements, in the same method. Most of those were relaxed by a learned potential and then loosely by DFT, which in a few left the potential's cell as it was.", "In our tests the cohesive energies of 22 transition metals missed by 0.4 eV per atom on average, and a compound carries its elements' errors in proportion.", "The states at the Fermi level are averaged over about 0.1 eV.", "A label such as Ga1 counts that element's sites, in the structure's order.", "The formation energy is relative to double hcp La, fcc Rh and α-Ga."], "values": {"formation_energy_eV_per_atom": -0.769, "energy_above_hull_meV_per_atom": 52, "cohesive_energy_eV_per_atom": 4.35, "band_gap_eV": 0.0, "states_at_fermi_level_per_eV_per_atom": 0.57, "unenhanced_sommerfeld_coefficient_mJ_per_K2_per_mol_of_atoms": 1.33, "density_g_per_cm3": 7.57, "volume_Å3_per_atom": 19.79, "magnetic_order": "none", "dimensions_of_bonding": 3, "is_polar": true, "nearest_neighbours_Å": {"Rh–Ga": 2.44, "La–Ga": 3.22}, "neighbours": {"La": "12 Ga (4 at 3.22, 4 at 3.39 and 4 at 3.43 Å) and 4 Rh at 3.39 Å", "Rh": "5 Ga (1 at 2.44 and 4 at 2.48 Å) and 4 La at 3.39 Å", "Ga1": "1 Rh at 2.44 Å, 4 Ga at 2.70 Å and 4 La at 3.22 Å", "Ga2": "2 Rh at 2.48 Å, 6 Ga (2 at 2.70 and 4 at 3.07 Å) and 4 La (2 at 3.39 and 2 at 3.43 Å) [distorted cuboctahedron]"}, "lowest_mixture_of_other_formulas": [{"formula": "La2Rh3Ga9", "space_group": "Cmcm", "share_of_atoms": 0.467, "formation_energy_eV_per_atom": -0.75, "structure_is_by_analogy": true}, {"formula": "La2Rh3Ga5", "space_group": "Ibam", "share_of_atoms": 0.333, "formation_energy_eV_per_atom": -0.862, "structure_is_from": "Alexandria"}, {"formula": "LaGa2", "space_group": "P6/mmm", "share_of_atoms": 0.2, "formation_energy_eV_per_atom": -0.819, "structure_is_from": "the Materials Project"}], "energy_above_that_mixture_meV_per_atom": 33}, "structure": {"cell": {"a": 4.336, "c": 10.526}, "sites": [["La", "2a", 0, 0, 0], ["Rh", "2a", 0, 0, 0.362], ["Ga", "2a", 0, 0, 0.5939], ["Ga", "4b", 0, 0.5, 0.247]], "relaxed_in": "r²SCAN", "before_relaxation": {"source": "a calculated one from the Open Quantum Materials Database", "space_group": "I4mm", "cell": {"a": 4.353, "c": 10.606}, "sites": [["La", "2a", 0, 0, 0], ["Rh", "2a", 0, 0, 0.3622], ["Ga", "2a", 0, 0, 0.5931], ["Ga", "4b", 0, 0.5, 0.2462]]}}, "notes_on_the_results": {"notes": ["The crystal lies 52 meV per atom above another structure of this formula, one from OQMD in space group Cmcm. That structure has a formation energy of −0.820 eV per atom and 19.4 Å³ per atom, and is listed with 10 atoms in its primitive cell. On its own mesh of k-points, that structure's gap is zero in r²SCAN.", "No lower state came from starting with parallel or opposed spins."]}, "run_times": {"relaxation_and_ground_state": ["The learned potential PET-MAD, first guess at the structure, which DFT may not use (5 atoms): 16 s on 4 vCPUs (Intel Xeon).", "r²SCAN single point, 11 runs: from 10 s (5 atoms, 400 k-points, light settings) to 39 s (10 atoms, 216 k-points, spin-polarised, light settings) on 4 vCPUs (Intel Xeon), summing to 3.2 min.", "r²SCAN single point (10 atoms, 256 k-points, spin-polarised, light settings): 18 s on 16 vCPUs (Intel Xeon).", "r²SCAN relaxation (5 atoms, 400 k-points, 6 steps): 23 s on 4 vCPUs (Intel Xeon).", "r²SCAN single point with band energies (5 atoms, 512 k-points, bands at 199 k-points): 28 s on 4 vCPUs (Intel Xeon).", "Together these used 22 vCPU-minutes."]}}